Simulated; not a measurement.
{"defect": "a vacancy of O", "passivant": "NH", "place": "0.3 Å into the amorphous HfO₂ from interface 1, amorphous HfO₂ under amorphous SiO₂", "stack": "amorphous HfO₂ on amorphous SiO₂", "series": ["the passivants of one O vacancy (at O71, a vacancy of O) in a stack of amorphous HfO₂ on amorphous SiO₂, by the passivant", "NH at the O vacancy of amorphous SiO₂ in a stack of amorphous HfO₂ on amorphous SiO₂, by its depth at interface 1, amorphous HfO₂ under amorphous SiO₂"], "model": "The clean cell has 225 atoms and is 11.0 × 11.0 Å in the plane. It repeats 12 Å of amorphous HfO₂ and 12 Å of amorphous SiO₂, with no vacuum. The periodic stack has 12 Å of amorphous HfO₂ and 12 Å of amorphous SiO₂, with two abrupt interfaces and no hydrogen. Both glasses were melted and quenched together, with walls to keep their cations from mixing, on the learned potential NEP89, and then annealed on the learned potential PET-MAD, while a restraint kept the layers from polarising along the normal. This one was chosen from 12 that r²SCAN relaxed, by their energies, gaps, built-in fields and odd coordinations. r²SCAN aged it by keeping whichever of 441 local disturbances lowered it, and relaxed its atoms and its period at a fixed area. It is one model of many possible local structures.", "method": "Plane-wave PAW DFT in our DFT code, with waves that fade out about a cutoff of 510 eV and end at 561, the one k-point (¼, ¼, ¼) and 0.01 eV of Gaussian smearing. The meta-GGA r²SCAN and the screened hybrid HSE06 each relaxed all the atoms, at a fixed lattice. The learned potential PET-MAD, which knows no charge, relaxed 74 starts of the bare defect and 82 with the passivant, and proposed their forms. Rough neutral single points, and then the relaxed states' orbitals, suggested which charges could be stable with the Fermi level between about -0.8 and 6.6 eV on HSE06's scale below. No charge past ±4 was tried, nor past ±2 in a cell that differs from the clean one only by an O atom or an added H. This case is an exception, as its search went on to +6. r²SCAN relaxed the likeliest forms, and any that were built by rule, with the charge +2, +1, 0 or −1 when bare and +6, +4, +3, +2, +1, 0, −1 or −2 with the passivant. In each charge that the bare defect or the passivated one held, it also relaxed any new form among the lowest two that another learned potential found from those forms and 32 or more distortions. For the bare and the passivated defect that search had two rounds, whose starts and forms are counted together, repeats included. The second had more and other distortions, and handed up to twice as many forms to r²SCAN. There were also starts with the guest bonded to nearby O atoms, as nitrite, sulfite or selenite, and with any H of its own as a proton beside it. HSE06 relaxed the lowest of them, and further starts. Each charge's lowest state was then solved again with a free spin and a search for lower electronic states. A charge counts only if it stays at the defect, and its periodic images are removed by this study's own solution of Komsa and Pasquarello's model for layered dielectrics. The single points are only of the charges that HSE06 holds. So small a cell can't show a shallow level. A layer's band edges are calculated apart, in the same functional on a k-mesh, and lined up by the potential at its inner atoms. They are the bulk material's, and lack a thin layer's confinement, though a monolayer's are those of the lone sheet. A crystal's have r²SCAN's shift from spin–orbit coupling, which nothing else has, and a glass's lie in the tails of its bands. No energy has vibrations or temperature.", "known_errors": "Against 10 measured activation energies of H₂'s reaction with dangling bonds and of the H's loss, with zero-point terms, HSE06 was 0.35 eV off on average (16% of their size). That missed our marks, but beat predicting no change between like cases. The others' mean misses were: HISS 0.36 eV (17%), r²SCAN 0.39 eV (18%). At the Si and Ge of a channel, its barriers counted from H₂ in the gas were on average 0.33 eV too low (21%), and its energies to free an H atom 0.48 eV too high (18%). Some of the measured barriers count from H₂ dissolved in the oxide, which could move that first error by 0.1 eV (6%) either way. Those are all in Si, SiGe, SiC or SiO₂, and no other material's, passivant's or step's energy was checked. r²SCAN's anharmonic X–H stretches were on average 2.6% from 12 measured ones, some of them on free surfaces. That failed our check, as it did no better between like cases than predicting no change. Against 10 measured levels of dangling bonds at Si and SiC under SiO₂, HSE06 was 0.58 eV off on average (28% of the gap). That failed our check, as it did no better between like cases than predicting no change. On Si its +1/0 levels were on average 0.31 eV too low (28%), and its 0/−1 levels 0.13 eV too high (12%). On SiC those of a C adatom over a second-layer C, which may not be the measured centre, were 2.01 eV too high (62%). Against 46 measured levels of main-group defects in bulk crystals, placed in the middle of such stacks' channels, HSE06 gave a value for 43, and was 0.13 eV off on average (7% of the gap). That missed our marks, but beat predicting no change between like cases. Against 24 measured levels of transition metals placed likewise, HSE06 was 0.18 eV off on average (13% of the gap). That passed our check. Against 9 measured levels in insulators, which are less surely assigned, HSE06 gave a value for 7, and was 0.54 eV off on average (8% of the insulator's calculated gap), mostly too low. That missed our marks, but beat predicting no change between like cases. Against 36 measured valence offsets at insulators, HSE06 was 0.73 eV off on average (36% of their size), mostly too low. That missed our marks, but beat predicting no change between like cases. HSE06's isotropic hyperfine couplings were a median of 22% from 9 measured ones. That missed our marks, but beat predicting no change between like cases. This stack's HSE06 barrier for holes from amorphous HfO₂ into amorphous SiO₂, as a mean over its interfaces, is 0.37 eV (36%) under the median of 2 laboratories' measurements. A 4×4 k-mesh moved r²SCAN's formation energies of seven defects by up to 0.03 eV (about 1%) in a stack on Si that is 12 Å wide, and a Si vacancy's by 0.18 eV (about 5%) in one of 11 Å. The search for forms had one round unless the method says two, and it can miss a lower one, above all in a glass. After one round, a harder search put some charge over 0.1 eV lower in r²SCAN in 18 of 70 random defects, by 0.55 eV on average (19% of those formation energies) and up to 1.3. After two, a third round did so in 8 of 50 others, by 0.47 eV on average (23% of those formation energies) and up to 1.0. A state with fewer than two unpaired electrons had our DFT code's light search for lower electronic states, and its standard one lowered none of 180 such states. In 139 defects, VASP's r²SCAN levels on the same structures differed by 0.02 eV on average (0.8% of the first layer's HSE06 gap). In 73 cases drawn at random, a wider search from another seed found a passivated form over 0.1 eV lower in r²SCAN for 21, by up to 3.44 eV (74% of its binding energy). In 69 cases, VASP's r²SCAN binding energy on the same structures differed by 0.03 eV on average (0.5%).", "notes": ["Bare: No vacancy was annealed. An ionic glass can close up around an ionised one, so charge +2 may reach lower forms, which would raise its levels. In two bulk cells of amorphous IGZO, anneals gained 0.5 to 0.9 eV, though much of that may have been the glass's own ageing.", "With the passivant: In HSE06 these atoms have left their sites in the clean stack, by up to 1.6 Å: in charge −2, N226. The energies and levels of such a charge include that rearrangement.", "With the passivant: In charge −2 the atoms ended in different forms in HSE06 and r²SCAN, so part of their difference is one of structure.", "With the passivant: A level within about 1 eV of an edge of amorphous HfO₂ may be that of a carrier which the glass traps by itself, beside the defect."], "conventions": "Edges, levels and orbitals count from each functional's own valence edge of amorphous HfO₂, where that layer comes nearest to the bare defect. A built-in field makes that edge vary with depth, which moves any energy that changes the charge. A binding energy is what it takes to remove the passivant, and a reaction energy is negative where passivation gives energy off. An energy at an edge or at mid-gap has the Fermi level there in amorphous HfO₂, and each defect in its lowest held charge. Atoms keep their numbers in the clean stack, added ones follow those, and z runs across the layers. Each near atom is at its periodic image nearest the defect, so a bond may cross the cell's edge. An IAO charge is an atom's charge in our DFT code's intrinsic atomic orbitals.", "band_edges_eV": {"HSE06": {"amorphous HfO₂": {"valence": 0.0, "conduction": 5.55}, "amorphous SiO₂": {"valence": -0.83, "conduction": 6.64}}, "HISS": {"amorphous HfO₂": {"valence": 0.0, "conduction": 6.36}, "amorphous SiO₂": {"valence": -0.94, "conduction": 7.61}}, "TASK": {"amorphous HfO₂": {"valence": 0.0, "conduction": 5.32}, "amorphous SiO₂": {"valence": -0.85, "conduction": 7.65}}, "r²SCAN": {"amorphous HfO₂": {"valence": 0.0, "conduction": 4.44}, "amorphous SiO₂": {"valence": -0.75, "conduction": 5.62}}}, "binding_energy_eV": {"against a free NH radical": {"with both in charge +2": {"HSE06": 1.9, "HISS": 1.86, "r²SCAN": 1.98}, "with both in charge +1": {"HSE06": 4.66, "HISS": 4.77, "r²SCAN": 4.9}, "with both in charge 0": {"HSE06": 6.02, "HISS": 6.2, "r²SCAN": 6.26}, "at the valence edge": {"HSE06": 1.9, "HISS": 1.86, "r²SCAN": 1.98}, "at mid-gap": {"HSE06": 5.25, "HISS": 5.1, "r²SCAN": 5.94}}}, "reaction_energy_at_mid-gap_eV": {"exchanging atoms with N₂ molecules and H₂ molecules": {"HSE06": -1.78, "HISS": -1.79, "r²SCAN": -2.48}}, "effect on the gap of amorphous HfO₂": {"bare, it has a deep level in the gap; with the passivant, it has a deep level in the gap": ["HSE06", "HISS", "TASK", "r²SCAN"]}, "lowest_held_charges_as_the_Fermi_level_rises_through_that_gap": {"passivated": {"HSE06": ["+2", "0", "−2"], "HISS": ["+2", "0", "−2"], "TASK": ["+2", "0", "−2"], "r²SCAN": ["+2", "+1", "0", "−2"]}}, "charge_transition_levels_eV": {"bare": {"+2/+1, which are never the lowest together in HSE06": {"HSE06": 3.99, "HISS": 4.53, "TASK": 3.81, "r²SCAN": 3.11}, "+2/0": {"HSE06": 3.16, "HISS": 3.73, "TASK": 2.87, "r²SCAN": 2.38}, "+1/0, which are never the lowest together in HSE06": {"HSE06": 2.33, "HISS": 2.93, "TASK": 1.93, "r²SCAN": 1.65}}, "passivated": {"+2/+1, which are never the lowest together in HSE06": {"HSE06": 1.24, "HISS": 1.63, "TASK": 0.31, "r²SCAN": 0.19}, "+2/0": {"HSE06": 1.11, "HISS": 1.56, "TASK": 0.3, "r²SCAN": 0.24}, "+1/0, which are never the lowest together in HSE06": {"HSE06": 0.97, "HISS": 1.5, "TASK": 0.3, "r²SCAN": 0.29}, "0/−1, which are never the lowest together in HSE06": {"HSE06": 5.37, "HISS": 6.1, "TASK": 5.01, "r²SCAN": 4.53}, "0/−2": {"HSE06": 4.63, "HISS": 5.33, "TASK": 4.34, "r²SCAN": 3.82}, "−1/−2, which are never the lowest together in HSE06": {"HSE06": 3.89, "HISS": 4.55, "TASK": 3.68, "r²SCAN": 3.11}}}, "agreement_of_the_functionals": {"spread_of_the_binding_energy_at_mid-gap": "0.84 eV, or 16% of HSE06's binding energy", "all_give_the_reaction_with_the_elements_one_sign": true}, "bare_at_mid-gap_in_HSE06": [{"charge": "+2", "net_spin_moment_mu_B": 0, "atoms": [{"atom": "Si131", "bonds_angstrom": {"O61": 1.587, "O83": 1.614, "O76": 1.637, "O209": 1.707}, "bond_angles_degrees": [88.8, 109.0, 111.6, 111.7, 114.9, 119.1], "iao_charge": 1.8, "iao_charge_in_the_clean_stack": 1.78}, {"atom": "Hf19", "bonds_angstrom": {"O100": 1.929, "O43": 1.95, "O47": 2.061, "O198": 2.067, "O209": 2.132}, "iao_charge": 1.58, "iao_charge_in_the_clean_stack": 1.55}, {"atom": "Hf10", "bonds_angstrom": {"O179": 1.916, "O177": 2.047, "O91": 2.052, "O215": 2.063, "O195": 2.161}, "iao_charge": 1.6, "iao_charge_in_the_clean_stack": 1.6}, {"atom": "O220", "bonds_angstrom": {"Hf17": 2.021, "Hf8": 2.079, "Hf25": 2.121}, "bond_angles_degrees": [109.6, 112.6, 122.4], "iao_charge": -0.77, "iao_charge_in_the_clean_stack": -0.79}, {"atom": "Hf11", "bonds_angstrom": {"O181": 1.987, "O84": 2.048, "O194": 2.132, "O163": 2.166, "O204": 2.167, "O65": 2.178}, "iao_charge": 1.6, "iao_charge_in_the_clean_stack": 1.6}, {"atom": "O69", "bonds_angstrom": {"Hf8": 2.096, "Hf20": 2.098, "Hf34": 2.117}, "bond_angles_degrees": [98.2, 103.2, 114.3], "iao_charge": -0.78, "iao_charge_in_the_clean_stack": -0.83}, {"atom": "Hf20", "bonds_angstrom": {"O106": 2.071, "O222": 2.094, "O69": 2.098, "O195": 2.125, "O109": 2.127, "O91": 2.136}, "iao_charge": 1.56, "iao_charge_in_the_clean_stack": 1.57}, {"atom": "O50", "bonds_angstrom": {"Hf40": 2.009, "Hf34": 2.058, "Hf14": 2.277}, "bond_angles_degrees": [92.4, 108.8, 147.5], "iao_charge": -0.77, "iao_charge_in_the_clean_stack": -0.78}], "distances_across_the_defect_angstrom": {"Si131–Hf19": 3.55}, "new_bonds_angstrom": {"Hf14–O50": 2.28, "Hf39–O105": 2.67, "Si131–O209": 1.71}, "broken_bonds_angstrom": {"Hf10–O220": 2.95, "Hf11–O69": 3.14, "Hf20–O50": 2.97, "Hf28–O89": 2.99, "Hf35–O43": 2.98}, "largest_move_of_a_host_atom_angstrom": {"within 5 Å": 1.68, "beyond": 0.57}, "included_correction_for_periodic_images_eV": 0.28}], "passivated_in_HSE06": [{"charge": "+2", "net_spin_moment_mu_B": 0, "atoms": [{"atom": "N226", "bonds_angstrom": {"H227": 1.024, "O209": 1.452, "Si131": 1.782, "Hf19": 2.302}, "bond_angles_degrees": [64.0, 106.0, 107.4, 111.8, 115.3, 132.5], "iao_charge": -0.53}, {"atom": "H227", "bonds_angstrom": {"N226": 1.024}, "iao_charge": 0.34}, {"atom": "Hf28", "bonds_angstrom": {"O75": 2.004, "O115": 2.026, "O216": 2.042, "O183": 2.049, "O92": 2.111, "O212": 2.376}, "iao_charge": 1.59, "iao_charge_in_the_clean_stack": 1.59}, {"atom": "O89", "bonds_angstrom": {"Hf26": 1.981, "Hf2": 2.239, "Hf31": 2.25}, "bond_angles_degrees": [87.4, 109.1, 147.6], "iao_charge": -0.78, "iao_charge_in_the_clean_stack": -0.8}], "new_bonds_angstrom": {"Hf19–N226": 2.3, "Si131–N226": 1.78, "O209–N226": 1.45, "N226–H227": 1.02}, "broken_bonds_angstrom": {"Hf28–O89": 2.89}, "largest_move_of_a_host_atom_angstrom": {"within 5 Å": 0.87, "beyond": 0.25}, "included_correction_for_periodic_images_eV": 0.31}, {"charge": "+1", "net_spin_moment_mu_B": 1, "atoms": [{"atom": "N226", "bonds_angstrom": {"H227": 1.026, "Si131": 1.75, "Hf19": 2.279}, "bond_angles_degrees": [115.7, 116.2, 122.7], "iao_charge": -0.66}, {"atom": "H227", "bonds_angstrom": {"N226": 1.026}, "iao_charge": 0.33}], "new_bonds_angstrom": {"Hf19–N226": 2.28, "Si131–N226": 1.75, "N226–H227": 1.03}, "largest_move_of_a_host_atom_angstrom": {"within 5 Å": 0.31, "beyond": 0.16}, "hirshfeld_spins": {"N226": 0.72, "O209": 0.11}, "hyperfine_couplings_MHz": [{"atom": "N226", "isotope": "N-14", "isotropic": 29.2, "principal_values": [-11.4, -11.2, 110.1]}, {"atom": "H227", "isotope": "H-1", "isotropic": -56.2, "principal_values": [-104.8, -62.1, -1.9]}, {"atom": "O209", "isotope": "O-17", "isotropic": -13.7, "principal_values": [-55.3, 6.7, 7.4]}, {"atom": "Si131", "isotope": "Si-29", "isotropic": 32.8, "principal_values": [31.5, 33.2, 33.6]}], "localised_orbitals": [{"eV": 1.93, "spin": "down", "filling": 0.0, "share_on_the_near_atoms": 0.97, "largest_shares": {"N226": 0.63, "O209": 0.11, "H227": 0.1}}], "included_correction_for_periodic_images_eV": 0.07}, {"charge": "0", "net_spin_moment_mu_B": 0, "atoms": [{"atom": "N226", "bonds_angstrom": {"H227": 1.015, "Si131": 1.678, "Hf19": 2.132}, "bond_angles_degrees": [112.6, 115.5, 117.4], "iao_charge": -1.07}, {"atom": "H227", "bonds_angstrom": {"N226": 1.015}, "iao_charge": 0.3}], "new_bonds_angstrom": {"Hf19–N226": 2.13, "Si131–N226": 1.68, "N226–H227": 1.02}, "largest_move_of_a_host_atom_angstrom": {"within 5 Å": 0.1, "beyond": 0.06}, "localised_orbitals": [{"eV": 0.12, "spin": "both", "filling": 1.0, "share_on_the_near_atoms": 0.91, "largest_shares": {"N226": 0.58}}], "included_correction_for_periodic_images_eV": 0.0, "near_atoms_angstrom": {"N226": [-0.09, 0.5, 0.0], "H227": [0.09, -0.5, 0.0], "Si131": [-0.67, 1.04, 1.48], "Hf19": [1.37, 1.7, -0.98], "O177": [0.78, -2.25, -0.96], "O61": [-1.36, -0.09, 2.4], "O100": [0.79, 0.53, -2.66], "O83": [-1.78, 2.21, 1.11], "O88": [0.58, -1.79, 2.41], "O91": [-2.16, -1.37, -1.67], "O76": [0.38, 1.84, 2.44], "Hf8": [-1.23, 0.07, -2.86], "O209": [2.28, 1.99, 0.71], "O193": [-2.13, 1.65, -2.09], "Si148": [1.99, 1.67, 2.25], "Hf25": [1.79, -1.35, -2.64], "O47": [0.01, 3.27, -1.2], "Hf10": [-1.07, -3.09, -1.31], "O207": [2.96, -1.62, 1.11]}}, {"charge": "−1", "net_spin_moment_mu_B": 1, "atoms": [{"atom": "N226", "bonds_angstrom": {"H227": 1.018, "Si131": 1.689, "Hf19": 2.166, "Hf8": 2.731}, "bond_angles_degrees": [87.1, 92.4, 106.7, 107.5, 114.7, 143.4], "iao_charge": -1.03}, {"atom": "H227", "bonds_angstrom": {"N226": 1.018}, "iao_charge": 0.3}, {"atom": "Hf19", "bonds_angstrom": {"O209": 1.962, "O43": 2.128, "O47": 2.154, "N226": 2.166, "O198": 2.18, "O100": 2.234}, "iao_charge": 1.3, "iao_charge_in_the_clean_stack": 1.55}, {"atom": "Hf25", "bonds_angstrom": {"O78": 2.047, "O64": 2.079, "O220": 2.163, "O114": 2.23, "O177": 2.247, "O198": 2.271, "O100": 2.314}, "iao_charge": 1.37, "iao_charge_in_the_clean_stack": 1.5}, {"atom": "Hf9", "bonds_angstrom": {"O160": 2.035, "O56": 2.041, "O163": 2.063, "O184": 2.111, "O100": 2.243, "O113": 2.262}, "iao_charge": 1.59, "iao_charge_in_the_clean_stack": 1.58}, {"atom": "O204", "bonds_angstrom": {"Hf12": 2.053, "Hf13": 2.07, "Hf11": 2.188}, "bond_angles_degrees": [92.0, 127.9, 136.6], "iao_charge": -0.77, "iao_charge_in_the_clean_stack": -0.78}, {"atom": "Hf28", "bonds_angstrom": {"O115": 2.022, "O75": 2.032, "O183": 2.041, "O216": 2.049, "O92": 2.096, "O212": 2.391}, "iao_charge": 1.59, "iao_charge_in_the_clean_stack": 1.59}, {"atom": "O89", "bonds_angstrom": {"Hf26": 1.978, "Hf31": 2.247, "Hf2": 2.268}, "bond_angles_degrees": [86.8, 107.1, 148.3], "iao_charge": -0.79, "iao_charge_in_the_clean_stack": -0.8}], "new_bonds_angstrom": {"Hf8–N226": 2.73, "Hf9–O100": 2.24, "Hf19–N226": 2.17, "Si131–N226": 1.69, "N226–H227": 1.02}, "broken_bonds_angstrom": {"Hf9–O204": 2.91, "Hf28–O89": 2.84}, "largest_move_of_a_host_atom_angstrom": {"within 5 Å": 0.67, "beyond": 0.33}, "hirshfeld_spins": {"Hf19": 0.32, "Hf25": 0.26, "Hf8": 0.07, "O100": 0.05}, "hyperfine_couplings_MHz": [{"atom": "Hf25", "isotope": "Hf-177", "isotropic": 46.0, "principal_values": [32.6, 38.3, 67.1]}, {"atom": "Hf19", "isotope": "Hf-177", "isotropic": 21.8, "principal_values": [9.8, 20.9, 34.6]}, {"atom": "H227", "isotope": "H-1", "isotropic": 22.9, "principal_values": [16.4, 22.9, 29.3]}, {"atom": "O100", "isotope": "O-17", "isotropic": -16.0, "principal_values": [-27.6, -10.5, -9.9]}], "localised_orbitals": [{"eV": 0.14, "spin": "up", "filling": 1.0, "share_on_the_near_atoms": 0.66, "largest_shares": {"N226": 0.39}}, {"eV": 0.15, "spin": "down", "filling": 1.0, "share_on_the_near_atoms": 0.68, "largest_shares": {"N226": 0.4}}, {"eV": 4.44, "spin": "up", "filling": 1.0, "share_on_the_near_atoms": 0.78, "largest_shares": {"Hf19": 0.24, "Hf25": 0.2, "O100": 0.08, "H227": 0.07}}], "included_correction_for_periodic_images_eV": 0.01}, {"charge": "−2", "net_spin_moment_mu_B": 0, "atoms": [{"atom": "N226", "bonds_angstrom": {"H227": 1.009, "Hf19": 2.073, "Hf8": 2.134, "Hf25": 2.254}, "bond_angles_degrees": [91.5, 101.3, 112.7, 113.7, 117.0, 117.8], "iao_charge": -0.88}, {"atom": "H227", "bonds_angstrom": {"N226": 1.009}, "iao_charge": 0.27}], "new_bonds_angstrom": {"Hf8–N226": 2.13, "Hf9–O100": 2.12, "Hf14–O100": 2.68, "Hf19–N226": 2.07, "Hf25–N226": 2.25, "N226–H227": 1.01}, "largest_move_of_a_host_atom_angstrom": {"within 5 Å": 0.81, "beyond": 0.2}, "localised_orbitals": [{"eV": 0.14, "spin": "both", "filling": 1.0, "share_on_the_near_atoms": 0.56, "largest_shares": {"N226": 0.3, "O43": 0.09, "O91": 0.05}}, {"eV": 0.39, "spin": "both", "filling": 1.0, "share_on_the_near_atoms": 0.67, "largest_shares": {"N226": 0.34, "O177": 0.11, "O78": 0.06}}, {"eV": 2.27, "spin": "both", "filling": 1.0, "share_on_the_near_atoms": 0.81, "largest_shares": {"Si131": 0.4, "Hf19": 0.12, "N226": 0.08, "O76": 0.08}}], "included_correction_for_periodic_images_eV": 0.07}], "hydrogen's_vibrations_in_r²SCAN": {"charge": "0", "stretches_with_only_that_bond's_atoms_moving_per_cm": [{"bond": "N226–H227", "length_angstrom": 1.017, "with_H": {"harmonic": 3467, "anharmonic_fundamental": 3305}, "with_D": {"harmonic": 2533, "anharmonic_fundamental": 2447}}]}, "higher_forms_with_the_passivant": {"charge +2": {"r²SCAN": [{"eV_higher": 0.31, "net_spin_moment_mu_B": 0, "new_bonds_angstrom": {"Hf10–O210": 2.31, "Hf14–O171": 2.52, "Hf19–N226": 2.17, "Si131–N226": 1.73, "O177–H227": 1.02, "O209–N226": 1.55}, "broken_bonds_angstrom": {"Hf28–O89": 2.9, "Hf40–O207": 2.9}}, {"eV_higher": 0.7, "net_spin_moment_mu_B": 0, "new_bonds_angstrom": {"Hf19–N226": 2.18, "Si131–N226": 1.75, "O207–H227": 1.0, "O209–N226": 1.57}, "broken_bonds_angstrom": {"Hf40–O207": 2.88}}]}, "charge +1": {"r²SCAN": [{"eV_higher": 0.67, "net_spin_moment_mu_B": 1, "new_bonds_angstrom": {"Hf10–O210": 2.39, "Hf19–N226": 2.16, "Si131–N226": 1.71, "O177–H227": 1.04}}, {"eV_higher": 0.99, "net_spin_moment_mu_B": 1, "new_bonds_angstrom": {"Hf8–N226": 2.62, "Hf9–O100": 2.78, "Hf19–N226": 2.18, "O44–Si136": 1.89, "O88–H227": 1.01, "Si131–N226": 1.72}}]}, "charge 0": {"r²SCAN": [{"eV_higher": 0.04, "net_spin_moment_mu_B": 0, "new_bonds_angstrom": {"Hf9–O100": 2.49, "Hf14–O50": 2.3, "Hf19–N226": 2.14, "Hf39–O105": 2.2, "Si131–N226": 1.69, "N226–H227": 1.02}, "broken_bonds_angstrom": {"Hf2–O105": 2.84, "Hf9–O204": 2.94, "Hf11–O69": 3.1, "Hf20–O50": 2.95, "Hf28–O89": 3.26}}, {"eV_higher": 1.36, "net_spin_moment_mu_B": 0, "new_bonds_angstrom": {"Hf8–N226": 2.29, "Hf9–O100": 2.61, "Hf19–N226": 2.05, "O44–Si136": 1.89, "O88–H227": 1.01, "Si131–N226": 1.67}}]}, "charge −1": {"r²SCAN": [{"eV_higher": 1.15, "net_spin_moment_mu_B": 1, "new_bonds_angstrom": {"Hf8–N226": 2.28, "Hf9–O100": 2.65, "Hf19–N226": 2.09, "Si131–N226": 1.71, "Si131–H227": 1.75}}]}, "charge −2": {"r²SCAN": [{"eV_higher": 0.06, "net_spin_moment_mu_B": 0, "new_bonds_angstrom": {"Hf8–N226": 2.14, "Hf9–O100": 2.13, "Hf14–O100": 2.68, "Hf19–N226": 2.07, "Hf25–N226": 2.26, "N226–H227": 1.01}}, {"eV_higher": 0.2, "net_spin_moment_mu_B": 0, "new_bonds_angstrom": {"Hf8–N226": 2.19, "Hf9–O100": 2.76, "Hf19–N226": 2.1, "Hf23–N226": 2.31, "Si131–N226": 1.79, "Si131–H227": 1.52}}, {"eV_higher": 1.2, "net_spin_moment_mu_B": 0, "new_bonds_angstrom": {"Hf8–N226": 2.75, "Hf9–O100": 2.14, "Hf14–O100": 2.6, "Hf19–N226": 2.16, "Si131–N226": 1.68, "N226–H227": 1.02}}]}}, "charges_tried_and_not_held_with_the_passivant": {"HSE06": {"+6": "the charge or a change of bonds went elsewhere in the stack"}, "r²SCAN": {"+6": "the charge or a change of bonds went elsewhere in the stack", "+4": "the charge or a change of bonds went elsewhere in the stack", "+3": "a hole lay in the stack's own filled states, wholly or in part"}}, "run_times": ["r²SCAN relaxation in our DFT code, 55 runs (224 to 226 atoms): 96 to 1,075 s each on 16 vCPUs (AMD EPYC, AMD EPYC 9755, Intel Xeon, Intel Xeon 6975P-C).", "search of the defect's forms with the learned potential PET-MAD, 4 runs (224 to 226 atoms): 272 to 448 s each on 16 vCPUs (AMD EPYC, Intel Xeon).", "r²SCAN single point with a search for lower states in our DFT code, 11 runs (224 to 226 atoms): 202 to 1,425 s each on 16 vCPUs (AMD EPYC, Intel Xeon).", "r²SCAN rough single points on the proposed forms in our DFT code, 9 runs (224 to 226 atoms): 49 to 194 s each on 16 vCPUs (AMD EPYC, Intel Xeon, Intel Xeon 6975P-C).", "relaxations with a learned potential, and not DFT, 16 runs (224 to 226 atoms): 7 to 26 s each on one shared H100.", "HSE06 relaxation in our DFT code, 8 runs (224 to 226 atoms): 401 to 1,614 s each on 16 vCPUs (AMD EPYC, Intel Xeon).", "HSE06 single point with a search for lower states in our DFT code (225 atoms): 48 s on one H200.", "HSE06 relaxation in our DFT code, 3 runs (224 to 226 atoms): 842 to 2,555 s each on 32 vCPUs (AMD EPYC, Intel Xeon).", "HSE06 relaxation in our DFT code (224 atoms): 73 s on one H200.", "HSE06 single point with a search for lower states in our DFT code, 8 runs (224 to 226 atoms): 896 to 1,943 s each on 32 vCPUs (AMD EPYC, AMD EPYC 9755, Intel Xeon).", "r²SCAN relaxation in our DFT code, 4 runs (226 atoms): 23 to 34 s each on one H100.", "HSE06 relaxation in our DFT code, 2 runs (226 atoms): 69 to 84 s each on one H100.", "HISS single point with a search for lower states in our DFT code, 4 runs (224 to 225 atoms): 58 to 81 s each on one H200.", "TASK single point with a search for lower states in our DFT code, 9 runs (224 to 226 atoms): 191 to 665 s each on 16 vCPUs (AMD EPYC, Intel Xeon 6975P-C).", "HISS single point with a search for lower states in our DFT code, 5 runs (226 atoms): 1,016 to 1,925 s each on 32 vCPUs (AMD EPYC, Intel Xeon).", "r²SCAN displacements of hydrogen in our DFT code (226 atoms): 427 s on 16 vCPUs (Intel Xeon)."]}